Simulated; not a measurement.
{"formula": "CaLaAgSi3", "space_group": "Fmmm", "property": "electric field gradients and quadrupole couplings", "method": {"name": "r²SCAN", "program": "dft", "known_error": "In our tests on 74 crystals, 83 quadrupole couplings of various elements lay typically 10% from the measured ones, and within 25% four times in five, though small ones can be far off."}, "notes": ["The gradients are for atoms at rest. Vzz is the tensor's principal value of largest size. A coupling is the size of eQVzz/h, for the isotope's tabulated quadrupole moment Q (Stone, IAEA, INDC(NDS)-0833, 2021). A site's number counts its element's sites in the structure's order."], "caution": "Some of these results are doubtful; see the notes after them.", "values": {"sites": {"Ca": {"Vzz_1e21_V_per_m2": -0.13, "asymmetry": 0.49, "isotope": "43Ca", "quadrupole_coupling_size_MHz": 0.131, "highest_NQR_line_MHz": 0.027}, "La": {"Vzz_1e21_V_per_m2": 1.82, "asymmetry": 0.57, "Vzz_axis": "along c", "isotope": "139La", "quadrupole_coupling_size_MHz": 9.09, "highest_NQR_line_MHz": 1.88}, "Ag": {"Vzz_1e21_V_per_m2": 12.6, "asymmetry": 0.15}, "Si1": {"Vzz_1e21_V_per_m2": 2.03, "asymmetry": 0.33}, "Si2": {"Vzz_1e21_V_per_m2": 1.96, "asymmetry": 0.11}}}, "structure": {"cell": {"a": 8.336, "b": 8.784, "c": 14.483}, "sites": [["Ca", "8f", 0.25, 0.25, 0.25], ["La", "8h", 0, 0.2443, 0], ["Ag", "8i", 0, 0, 0.3302], ["Si", "8i", 0, 0, 0.1618], ["Si", "16n", 0.2464, 0, 0.0814]], "relaxed_in": "r²SCAN", "starting_structure": "a calculated one from the Open Quantum Materials Database"}, "ground_state": {"method": "r²SCAN", "program": "dft", "energy_above_hull_meV_per_atom": 0, "magnetic_order": "none"}, "notes_on_the_results": {"notes": ["At Ca, Ag, Si1 and Si2, a coarser mesh of k-points may change the gradient by up to a quarter, or by 0.04 × 10²¹ V/m² where it is small."]}, "run_times": {"this_property": ["r²SCAN single point with electric field gradients, 2 runs (12 atoms): 15 s (360 k-points) and 17 s (768 k-points) on 16 vCPUs (AMD EPYC)."]}}